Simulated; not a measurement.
{"title": "First ligand exchange, on hydroxylated wurtzite ZnO(0001), with 5.6 bridging OH per nm²: InMe₂(dmp) binds at O–H and loses Me as CH₄", "sort": "first ligand exchange", "process": "Steps of this sort occur in a precursor's half-cycle of atomic layer deposition. These molecules and this surface are one of many combinations that were calculated for comparison, and need not be a working process.", "equation": "O–H* + InMe₂(dmp) → O–InMe(dmp)* + CH₄", "notation": "A star marks what is bound to the surface. Me is methyl and dmp is 3-dimethylaminopropyl.", "surface": "hydroxylated wurtzite ZnO(0001), with 5.6 bridging OH per nm²", "molecules": ["InMe₂(dmp), (3-dimethylaminopropyl)dimethylindium (DADI)", "CH₄, methane"], "series": [{"series": "on several surfaces: InMe₂(dmp) binds at X–H and loses Me as CH₄", "what_changes": "the surface", "here": "hydroxylated wurtzite ZnO(0001), with 5.6 bridging OH per nm²"}, {"series": "on hydroxylated wurtzite ZnO(0001), with 5.6 bridging OH per nm²: a precursor of In binds at O–H and loses Me as CH₄", "what_changes": "the rest of the precursor", "here": "InMe₂(dmp)"}], "method": {"slab": "The slab was cut from the bulk crystal, with 4 bilayers, of which the lowest 2 are held. It has one OH for every two top Zn, at places that were sought with the learned potential PET-MAD and ranked in r²SCAN+rVV10. Its back has H on half of the O, which fills its bands. The cell has r²SCAN+rVV10's own lattice constants. The slab is undoped, so the field of the crystal's spontaneous polarisation isn't screened by carriers. For this record DFT relaxed all but the 54 held atoms of the slab's 114 (Zn₄₈H₁₂O₅₄), in a periodic cell of 11.17 by 11.17 Å at 120° (1.08 nm²) that is 30 Å high.", "dft": "Plane-wave PAW DFT in our DFT code, with a cutoff of 540 eV (around which the plane waves fade out), the Γ point alone, Gaussian smearing of 0.01 eV and a dipole correction. Each gas is one molecule in a box, at the same cutoff. Structures were converged on r²SCAN+rVV10's own forces, to 0.03 eV/Å unless a doubt says otherwise, by our optimiser, in which a learned potential only chooses the next point. Each energy is then a single point with a search for lower electronic states, magnetic ones included. The values in HSE06-D3(BJ), rev-vdW-DF2, RPBE and ωB97M-V are such single points on r²SCAN+rVV10's structures, and not those methods' own minima or saddles. RPBE has no dispersion term, so can put a state that dispersion binds, as it does a large adsorbed molecule, far too high.", "search": "Paths were searched with the potential PET-MAD (PET-MAD-S 1.6, learned from r²SCAN without spin), with D3(BJ) added. From 16 choices of reacting atoms it relaxed 219 poses with the bonds half made, tried to climb from 38 of them to saddles, and drove the bonds from 20 other starts, and found 43 paths, repeats included. The choices were of these sorts: at an OH bonded to three Zn, with that group's own hydrogen; at an OH bonded to three Zn, with the proton of a neighbour, an OH bonded to three Zn; at an O atom bonded to four Zn, with the proton of a neighbour, an OH bonded to three Zn; at an OH bonded to three Zn, with that group's own hydrogen, from a start that also touches an O atom bonded to four Zn; at an OH bonded to three Zn, with that group's own hydrogen, from a start that also touches an OH bonded to three Zn. A second learned potential made 181 further searches for saddles and relaxed 200 poses of the adsorbed gas. 6 of the lowest paths were then tried in DFT. The record gives one that runs downhill from the gas if there is one, and otherwise the lowest, preferring those without side reactions. Each saddle has a negative curvature in DFT, and was followed down on both sides. A lower path, or another reaction altogether, may exist. Any barrier between the gas and the path's start wasn't searched for in DFT.", "zero_point_terms": "They are harmonic, from the vibrations of 17 atoms at and around the reacting bonds, with all the others held. Each is for r²SCAN+rVV10's own states, and needn't suit a method whose value is between others. None is given for a value whose free molecule isn't wholly among those atoms.", "warnings": "The optimiser's points go through the program's interface for dynamics, which can warn of a trajectory's energy whenever the search jumps to an unrelated structure. A real change of electronic state at a given structure shows against its single point, and is then listed as a doubt."}, "known_errors": ["This sort of step missed our check against measurements. Against 4 measured apparent activation energies, of silanes with silica's OH and of water with Al–CH₃, with zero-point terms added, r²SCAN+rVV10 was off by 0.27 eV on average (31% of their mean size), and too low in 2. On the same structures the error was 0.26 eV (30%) in HSE06-D3(BJ), 0.28 eV (33%) in rev-vdW-DF2, 0.48 eV (56%) in RPBE. Of 5 differences over 0.3 eV between those cases, r²SCAN+rVV10 had the right sign in 3, and was off by 0.45 eV (55%) on average. One reference was measured in supercritical CO₂, and one is our slope through two measured rates. No barrier of a metal precursor, or on a nitride, was checked. As a rough test of energies, one molecule's ligand exchanges in r²SCAN+rVV10 released this share of a whole cycle's measured heat, which includes the film's condensation: 72% for Al₂O₃.", "In 97 random steps of this kind, searched with one potential, a second search with twice the tries found a path more than 0.1 eV lower, or one with no barrier, in 16, where barriers averaged 0.9 eV. Three slower ones hadn't ended, and neither search can find a mechanism that wasn't among its routes.", "On our structures, mostly of non-metals, VASP's single points repeated 133 of r²SCAN+rVV10's barriers to 0.008 eV on average (1% of their mean size), and 159 reaction energies to 0.012 eV (1%). A finer k-mesh moved such values by under 0.01 eV on average (under 1%), and by 0.17 eV at most.", "Energies are electronic ones, extrapolated to no smearing, with no zero-point, thermal or entropy terms and no spin–orbit coupling. They hold for this slab and coverage, and the slab's size wasn't varied for this case."], "doubts": ["Some of these results are doubtful; see the notes after them."], "reacting_bonds": {"site_and_mechanism": "at an OH bonded to three Zn, with that group's own hydrogen, from a start that also touches an OH bonded to three Zn", "bonds_to_form": ["H109–C116", "In115–O103"], "bonds_to_break": ["O103–H109", "In115–C116"], "pairs_that_the_search_drew_together": ["In115–O106"]}, "outcome": "Three saddles were found on the path.", "values": [{"quantity": "barrier", "definition": "The energy of saddle 3 less that of intermediate 3. It's the path's largest rise from a minimum to a later saddle.", "eV": {"r²SCAN+rVV10": 0.98, "HSE06-D3(BJ)": 1.05, "rev-vdW-DF2": 0.95, "RPBE": 1.06, "ωB97M-V": 1.15}, "agreement": "The slab's 4 methods with dispersion span 0.20 eV, or 20% of r²SCAN+rVV10's value.", "zero_point_term_to_add_eV": {"r²SCAN+rVV10": -0.14}}, {"quantity": "saddle's energy from the gas", "definition": "The energy of saddle 3 less that of the reactants apart. It's negative where the saddle lies below the gas's level.", "eV": {"r²SCAN+rVV10": -0.9, "HSE06-D3(BJ)": -0.88, "rev-vdW-DF2": -0.59, "RPBE": 0.83, "ωB97M-V": -0.66}, "agreement": "The slab's 4 methods with dispersion agree on the sign, and span 0.31 eV, or 34% of r²SCAN+rVV10's value. RPBE, without dispersion, has the opposite sign to r²SCAN+rVV10."}, {"quantity": "reverse barrier", "definition": "The energy of saddle 3 less that of the path's end. It's the largest such rise on the way back from the path's end.", "eV": {"r²SCAN+rVV10": 1.1, "HSE06-D3(BJ)": 1.09, "rev-vdW-DF2": 1.08, "RPBE": 1.14, "ωB97M-V": 1.24}, "agreement": "The slab's 4 methods with dispersion span 0.16 eV, or 15% of r²SCAN+rVV10's value.", "zero_point_term_to_add_eV": {"r²SCAN+rVV10": -0.11}}, {"quantity": "adsorption energy", "definition": "The energy of the path's start less that of the reactants apart. It's negative where the gas binds. The value includes a change of the surface's own, in which Zn97–O103 parted. Only places near the reacting sites were searched.", "eV": {"r²SCAN+rVV10": -1.07, "HSE06-D3(BJ)": -1.19, "rev-vdW-DF2": -0.77, "RPBE": 0.28, "ωB97M-V": -0.99}, "agreement": "The slab's 4 methods with dispersion agree on the sign, and span 0.42 eV, or 39% of r²SCAN+rVV10's value. RPBE, without dispersion, has the opposite sign to r²SCAN+rVV10."}, {"quantity": "reaction energy", "definition": "The energy of the products apart less that of the reactants apart. It's negative where the step releases energy. The surface after was relaxed from this path's end, and may not be in its lowest form.", "eV": null}, {"quantity": "reaction energy to the lowest product found", "definition": "The same equation's energy, to the lowest product of a separate search over sites and conformers, which a learned potential proposed and DFT relaxed. No path to that product was calculated. Its route or site, before it relaxed: with the In set on two O of the face's, in a search over the places beside its anchor. In it O103 is bonded to Zn95, Zn97, In115 and Zn92; In115 is bonded to O103, C116, O107 and C124.", "eV": null}, {"quantity": "reaction energy before anything leaves", "definition": "The energy of the path's end less that of the reactants apart.", "eV": null}, {"quantity": "desorption energy of what leaves", "definition": "The energy of the products apart less that of the path's end. It includes the surface's relaxation afterwards, and no barrier to it was searched for.", "eV": {"r²SCAN+rVV10": 0.26, "HSE06-D3(BJ)": 0.23, "rev-vdW-DF2": 0.15, "RPBE": -0.39, "ωB97M-V": 0.28}, "agreement": "The slab's 4 methods with dispersion agree on the sign, and span 0.13 eV, or 50% of r²SCAN+rVV10's value. RPBE, without dispersion, has the opposite sign to r²SCAN+rVV10.", "zero_point_term_to_add_eV": {"r²SCAN+rVV10": -0.04}}], "rate_constants": {"about": "log₁₀ of rates in s⁻¹ over one saddle at one site, by harmonic transition-state theory. Each takes its method's energies, and r²SCAN+rVV10's quantum vibrations of the atoms that the zero-point terms cover, with those under 50 cm⁻¹ raised to that. The spread is that of the methods with dispersion. It isn't the whole error, since tunnelling, other paths, anharmonic motion and the other atoms' entropy are left out. None is given where a barrier is too low for the theory, or from a molecule that the method binds by under 3kT. They haven't been checked against measurements, and aren't rates of growth or etching.", "tables": [{"of": "From intermediate 3 over saddle 3.", "rates": [{"celsius": 100, "log10_per_second": {"r²SCAN+rVV10": 1.3, "HSE06-D3(BJ)": 0.3, "rev-vdW-DF2": 1.6, "RPBE": 0.2, "ωB97M-V": -1.0}, "spread_in_decades": 2.6}, {"celsius": 200, "log10_per_second": {"r²SCAN+rVV10": 3.7, "HSE06-D3(BJ)": 2.9, "rev-vdW-DF2": 4.0, "RPBE": 2.9, "ωB97M-V": 1.9}, "spread_in_decades": 2.1}, {"celsius": 300, "log10_per_second": {"r²SCAN+rVV10": 5.3, "HSE06-D3(BJ)": 4.7, "rev-vdW-DF2": 5.6, "RPBE": 4.6, "ωB97M-V": 3.8}, "spread_in_decades": 1.8}, {"celsius": 400, "log10_per_second": {"r²SCAN+rVV10": 6.5, "HSE06-D3(BJ)": 5.9, "rev-vdW-DF2": 6.7, "RPBE": 5.9, "ωB97M-V": 5.2}, "spread_in_decades": 1.5}]}, {"of": "Backwards from the path's end over saddle 3. The molecule can desorb instead, so this doesn't rank gases by how readily they react.", "rates": [{"celsius": 100, "log10_per_second": {"r²SCAN+rVV10": -1.6, "HSE06-D3(BJ)": -1.4, "rev-vdW-DF2": -1.3, "RPBE": null, "ωB97M-V": -3.5}, "spread_in_decades": 2.2}, {"celsius": 200, "log10_per_second": {"r²SCAN+rVV10": 1.2, "HSE06-D3(BJ)": 1.3, "rev-vdW-DF2": null, "RPBE": null, "ωB97M-V": -0.3}}, {"celsius": 300, "log10_per_second": {"r²SCAN+rVV10": 3.0, "HSE06-D3(BJ)": 3.1, "rev-vdW-DF2": null, "RPBE": null, "ωB97M-V": 1.7}}, {"celsius": 400, "log10_per_second": {"r²SCAN+rVV10": 4.2, "HSE06-D3(BJ)": 4.3, "rev-vdW-DF2": null, "RPBE": null, "ωB97M-V": 3.2}}]}]}, "notes": ["Where two minima follow each other on the path, the saddle between them wasn't located. They can differ in conformation or in bonding."], "states": {"about": "All of these are r²SCAN+rVV10's, unless a key names another method. An atom's number is its place in the cell, and a bonded neighbour is any atom within about 1.3 times the sum of the covalent radii, which at a saddle can be a mere contact. Energies count from the surface before the step, with any arriving gas far away. An imaginary wavenumber is from DFT's curvature along a direction that the optimiser's model gave, so its size is a lower limit. Stiff vibrations are the harmonic ones above 1300 cm⁻¹, of the atoms around the reacting bonds alone. A slab's gap and edges are those of the whole thin slab at its k-points, surface states and underside included, so they aren't the material's own. Where a molecule has no bound empty level, its LUMO is a state of its box. The dipole is the whole cell's, and is positive where its positive end is on top.", "in_order": [{"state": "the surface before the step", "is": "a minimum", "lengths_Å": {"O103–H109": 0.96}, "stiff_vibrations_per_cm": [3829, 3830], "bonded_neighbours_Å": {"O103": "H109 0.96, Zn97 2.09, Zn92 2.20, Zn95 2.20", "O106": "H112 0.96, Zn102 2.09, Zn92 2.20, Zn94 2.21", "H109": "O103 0.96"}, "bader_charges_e": {"O103": -1.25, "O106": -1.25, "H109": 0.54}, "gap_eV": {"r²SCAN+rVV10": 1.57, "HSE06-D3(BJ)": 2.86}, "band_edges_from_the_vacuum_eV": {"r²SCAN+rVV10": {"highest_filled": -4.23, "lowest_empty": -2.67}, "HSE06-D3(BJ)": {"highest_filled": -4.99, "lowest_empty": -2.13}}, "dipole_e_Å": 0.35}, {"state": "the arriving gas", "is": "a molecule of InC₇H₁₈N", "lengths_Å": {"In115–C116": 2.18}, "stiff_vibrations_per_cm": [1453, 1459, 3021, 3101, 3103], "bonded_neighbours_Å": {"In115": "C120 2.18, C116 2.18, C124 2.20, N127 2.41", "C116": "H119 1.09, H117 1.09, H118 1.09, In115 2.18"}, "bader_charges_e": {"In115": 1.26, "C116": -0.37}, "homo_lumo_gap_eV": {"r²SCAN+rVV10": 4.9, "HSE06-D3(BJ)": 5.14}}, {"state": "the path's start", "is": "a minimum", "energy_eV": -1.07, "lengths_Å": {"H109–C116": 3.49, "In115–O103": 2.2, "O103–H109": 0.96, "In115–C116": 2.3, "In115–O106": 4.81}, "stiff_vibrations_per_cm": [1419, 1426, 2975, 3088, 3137, 3797, 3802], "bonded_neighbours_Å": {"O103": "H109 0.96, Zn92 1.96, In115 2.20", "O106": "H112 0.96, Zn102 2.07, Zn99 2.14, Zn93 2.19", "H109": "O103 0.96", "In115": "C120 2.18, C124 2.20, C116 2.30, O103 2.20", "C116": "H118 1.09, H117 1.10, H119 1.10, In115 2.30, Zn97 2.42"}, "bader_charges_e": {"O103": -1.23, "O106": -1.25, "H109": 0.54, "In115": 1.39, "C116": -0.42, "sum over the atoms from the gas": 0.03}, "gap_eV": {"r²SCAN+rVV10": 1.43, "HSE06-D3(BJ)": 2.4}, "dipole_e_Å": -0.05, "other_bonds_since_the_reactants": "Zn93–O106, Zn97–C116 and Zn99–O106 formed, and Zn92–O106, Zn94–O106, Zn95–O103 and Zn97–O103 parted"}, {"state": "saddle 1", "is": "a saddle", "energy_eV": -1.05, "lengths_Å": {"H109–C116": 3.46, "In115–O103": 2.18, "O103–H109": 0.96, "In115–C116": 2.42, "In115–O106": 4.9}, "angles_deg": {"O103–H109–C116": 61, "In115–C116–H109": 49, "H109–O103–In115": 107, "C116–In115–O103": 85}, "imaginary_wavenumber_per_cm": 280, "stiff_vibrations_per_cm": [1342, 1381, 3049, 3210, 3227, 3789, 3811], "bonded_neighbours_Å": {"O103": "H109 0.96, Zn92 1.98, In115 2.18", "O106": "H112 0.96, Zn102 2.08, Zn99 2.15, Zn93 2.19", "H109": "O103 0.96", "In115": "C120 2.17, C124 2.19, C116 2.42, O103 2.18", "C116": "H118 1.08, H119 1.09, H117 1.09, Zn97 2.21, In115 2.42"}, "bader_charges_e": {"O103": -1.23, "O106": -1.25, "H109": 0.54, "In115": 1.4, "C116": -0.5}, "gap_eV": {"r²SCAN+rVV10": 1.52, "HSE06-D3(BJ)": 2.48}, "dipole_e_Å": 0.19, "other_bonds_since_the_reactants": "Zn93–O106, Zn97–C116 and Zn99–O106 formed, and Zn92–O106, Zn94–O106, Zn95–O103 and Zn97–O103 parted"}, {"state": "intermediate 1", "is": "a minimum", "energy_eV": -1.3, "lengths_Å": {"H109–C116": 3.51, "In115–O103": 2.11, "O103–H109": 0.96, "In115–C116": 3.45, "In115–O106": 5.0}, "other_bonds_since_the_reactants": "Zn93–O106, Zn97–C116 and Zn99–O106 formed, and Zn92–O106, Zn93–O107, Zn94–O106, Zn95–O103 and Zn97–O103 parted"}, {"state": "intermediate 2", "is": "a minimum", "energy_eV": -1.4, "lengths_Å": {"H109–C116": 2.33, "In115–O103": 2.09, "O103–H109": 0.97, "In115–C116": 4.77, "In115–O106": 4.45}, "stiff_vibrations_per_cm": [1452, 1454, 2964, 3026, 3035, 3726, 3825], "bonded_neighbours_Å": {"O103": "H109 0.97, Zn92 2.01, In115 2.09", "O106": "H112 0.96, Zn102 2.08, Zn99 2.20, Zn93 2.20", "H109": "O103 0.97", "In115": "O103 2.09, C120 2.15, C124 2.18, N127 2.37", "C116": "H118 1.10, H119 1.10, H117 1.10, Zn97 2.01"}, "bader_charges_e": {"O103": -1.26, "O106": -1.25, "H109": 0.58, "In115": 1.39, "C116": -0.36}, "gap_eV": {"r²SCAN+rVV10": 1.62, "HSE06-D3(BJ)": 2.82}, "dipole_e_Å": 0.68, "other_bonds_since_the_reactants": "Zn93–O106, Zn97–C116 and Zn99–O106 formed, and Zn92–O106, Zn94–O106, Zn95–O103 and Zn97–O103 parted"}, {"state": "saddle 2", "is": "a saddle", "energy_eV": -1.19, "lengths_Å": {"H109–C116": 2.34, "In115–O103": 2.1, "O103–H109": 0.97, "In115–C116": 4.69, "In115–O106": 3.68}, "angles_deg": {"O103–H109–C116": 156, "In115–C116–H109": 19, "H109–O103–In115": 110, "C116–In115–O103": 36}, "imaginary_wavenumber_per_cm": 75, "stiff_vibrations_per_cm": [1450, 1456, 2977, 3037, 3047, 3709, 3775], "bonded_neighbours_Å": {"O103": "H109 0.97, Zn92 1.99, In115 2.10", "O106": "H112 0.96, Zn102 1.92", "H109": "O103 0.97", "In115": "O103 2.10, C120 2.16, C124 2.17, N127 2.38", "C116": "H117 1.10, H119 1.10, H118 1.10, Zn97 2.01"}, "bader_charges_e": {"O103": -1.26, "O106": -1.24, "H109": 0.58, "In115": 1.39, "C116": -0.36}, "gap_eV": {"r²SCAN+rVV10": 1.6, "HSE06-D3(BJ)": 2.68}, "dipole_e_Å": 0.43, "other_bonds_since_the_reactants": "Zn97–C116 formed, and Zn92–O106, Zn94–O106, Zn95–O103 and Zn97–O103 parted"}, {"state": "intermediate 3", "is": "a minimum", "energy_eV": -1.88, "lengths_Å": {"H109–C116": 2.29, "In115–O103": 2.15, "O103–H109": 0.97, "In115–C116": 4.36, "In115–O106": 2.24}, "stiff_vibrations_per_cm": [1444, 1457, 2970, 3029, 3062, 3660, 3673], "bonded_neighbours_Å": {"O103": "H109 0.97, Zn92 1.96, In115 2.15", "O106": "H112 0.97, Zn102 1.98, In115 2.24", "H109": "O103 0.97", "In115": "O103 2.15, O106 2.24, C124 2.18, C120 2.19, N127 2.62", "C116": "H117 1.09, H119 1.10, H118 1.10, Zn97 2.01"}, "bader_charges_e": {"O103": -1.25, "O106": -1.27, "H109": 0.57, "In115": 1.5, "C116": -0.36}, "gap_eV": {"r²SCAN+rVV10": 1.57, "HSE06-D3(BJ)": 2.63}, "dipole_e_Å": -0.03, "other_bonds_since_the_reactants": "Zn97–C116 formed, and Zn92–O106, Zn94–O106, Zn95–O103 and Zn97–O103 parted"}, {"state": "saddle 3", "is": "a saddle", "energy_eV": -0.9, "lengths_Å": {"H109–C116": 1.31, "In115–O103": 2.08, "O103–H109": 1.38, "In115–C116": 3.72, "In115–O106": 2.28}, "angles_deg": {"O103–H109–C116": 163, "In115–C116–H109": 39, "H109–O103–In115": 108, "C116–In115–O103": 44}, "imaginary_wavenumber_per_cm": 1052, "stiff_vibrations_per_cm": [1423, 1475, 1594, 2966, 3046, 3092, 3749], "bonded_neighbours_Å": {"O103": "Zn92 1.89, In115 2.08", "O106": "H112 0.97, Zn102 1.96, In115 2.28", "H109": "C116 1.31", "In115": "O103 2.08, O106 2.28, C124 2.19, C120 2.21, N127 2.60", "C116": "H117 1.09, H119 1.09, H118 1.10, H109 1.31, Zn97 2.24"}, "bader_charges_e": {"O103": -1.26, "O106": -1.25, "H109": 0.38, "In115": 1.51, "C116": -0.36}, "gap_eV": {"r²SCAN+rVV10": 1.4, "HSE06-D3(BJ)": 2.4}, "dipole_e_Å": -0.17, "other_bonds_since_the_reactants": "Zn97–C116 formed, and Zn92–O106, Zn94–O106, Zn95–O103 and Zn97–O103 parted"}, {"state": "the path's end", "is": "a minimum", "energy_eV": -2.0, "lengths_Å": {"H109–C116": 1.09, "In115–O103": 2.11, "O103–H109": 2.83, "In115–C116": 4.4, "In115–O106": 2.27}, "bonded_neighbours_Å": {"O103": "Zn97 2.03, Zn92 2.09, Zn95 2.16, In115 2.11", "O106": "H112 0.96, Zn102 1.97, In115 2.27", "H109": "C116 1.09", "In115": "O103 2.11, O106 2.27, C124 2.19, C120 2.20, N127 2.62", "C116": "H119 1.09, H118 1.09, H117 1.09, H109 1.09"}, "bader_charges_e": {"O103": -1.28, "O106": -1.26, "H109": 0.02, "In115": 1.51, "C116": -0.03}, "gap_eV": {"r²SCAN+rVV10": 1.62, "HSE06-D3(BJ)": 2.9}, "dipole_e_Å": 0.12, "other_bonds_since_the_reactants": "Zn92–O106 and Zn94–O106 parted"}, {"state": "the surface after the step", "is": "a minimum", "lengths_Å": {"In115–O103": 2.1, "In115–O106": 2.27}, "stiff_vibrations_per_cm": [3824], "bonded_neighbours_Å": {"O103": "Zn97 2.03, Zn92 2.07, Zn95 2.13, In115 2.10", "O106": "H112 0.96, Zn102 1.97, In115 2.27", "In115": "O103 2.10, O106 2.27, C124 2.19, C120 2.19, N127 2.64"}, "bader_charges_e": {"O103": -1.28, "O106": -1.26, "In115": 1.51}, "gap_eV": {"r²SCAN+rVV10": 1.6, "HSE06-D3(BJ)": 2.89}, "band_edges_from_the_vacuum_eV": {"r²SCAN+rVV10": {"highest_filled": -4.61, "lowest_empty": -3.01}, "HSE06-D3(BJ)": {"highest_filled": -5.42, "lowest_empty": -2.53}}, "dipole_e_Å": 0.12, "other_bonds_since_the_reactants": "Zn92–O106 and Zn94–O106 parted"}, {"state": "the leaving gas", "is": "a molecule of CH₄", "lengths_Å": {"H109–C116": 1.09}, "bonded_neighbours_Å": {"H109": "C116 1.09", "C116": "H109 1.09, H118 1.09, H119 1.09, H117 1.09"}, "bader_charges_e": {"H109": -0.01, "C116": 0.02}, "homo_lumo_gap_eV": {"r²SCAN+rVV10": 9.74, "HSE06-D3(BJ)": 10.18}}]}, "structures": {"about": "Positions in Å of the reacting groups and the atoms that hold them, with the vacuum along +z. The slab is periodic in its plane, so two bonded atoms may be printed a cell apart. The minima and saddles are r²SCAN+rVV10's.", "the path's start": "Zn92 0.86 7.98 15.45; Zn93 -4.72 4.88 15.68; Zn95 0.80 11.40 15.35; Zn97 -2.04 9.58 15.32; Zn99 -1.89 3.41 15.51; Zn102 -2.06 6.32 15.33; O103 1.10 8.17 17.39; O106 -2.78 4.95 16.70; H109 1.67 8.94 17.48; H112 -2.60 5.04 17.64; In115 -0.28 8.29 19.10; C116 -1.79 9.35 17.71; H117 -2.18 8.48 17.19; H118 -2.59 9.96 18.12; H119 -1.06 9.96 17.15; C120 -1.12 6.30 19.37; H121 -0.72 5.67 18.56; H122 -0.86 5.84 20.32; H123 -2.21 6.33 19.28; C124 0.78 9.86 20.20; C125 2.01 9.41 20.99; C126 2.83 8.33 20.30; N127 2.08 7.08 20.11; C128 1.83 6.41 21.38; C129 2.77 6.19 19.19; H130 1.09 10.55 19.40; H131 0.09 10.42 20.83; H132 2.69 10.25 21.19; H133 1.70 9.05 21.98; H134 3.12 8.68 19.30; H135 3.76 8.13 20.86; H136 1.33 5.46 21.18; H137 1.18 7.01 22.01; H138 2.76 6.21 21.93; H139 2.17 5.30 19.03; H140 3.76 5.88 19.57; H141 2.89 6.70 18.23", "saddle 1": "Zn92 0.85 7.98 15.43; Zn93 -4.73 4.88 15.68; Zn95 0.79 11.40 15.33; Zn97 -2.04 9.59 15.45; Zn99 -1.89 3.41 15.51; Zn102 -2.06 6.33 15.31; O103 1.16 8.18 17.38; O106 -2.78 4.96 16.69; H109 1.73 8.96 17.41; H112 -2.61 5.04 17.64; In115 -0.14 8.29 19.13; C116 -1.70 9.36 17.62; H117 -1.89 8.34 17.28; H118 -2.51 9.89 18.11; H119 -0.84 9.92 17.28; C120 -1.04 6.33 19.34; H121 -0.70 5.73 18.49; H122 -0.75 5.81 20.26; H123 -2.13 6.41 19.31; C124 0.81 9.96 20.18; C125 2.05 9.58 20.98; C126 2.89 8.49 20.32; N127 2.15 7.23 20.14; C128 1.89 6.58 21.42; C129 2.86 6.33 19.25; H130 1.09 10.64 19.36; H131 0.09 10.50 20.79; H132 2.71 10.44 21.14; H133 1.76 9.25 21.99; H134 3.19 8.82 19.32; H135 3.81 8.31 20.89; H136 1.40 5.62 21.24; H137 1.22 7.19 22.03; H138 2.82 6.40 21.99; H139 2.26 5.43 19.09; H140 3.84 6.02 19.66; H141 2.99 6.81 18.28", "saddle 2": "Zn92 0.81 8.00 15.37; Zn93 -4.80 4.90 15.61; Zn95 0.77 11.41 15.38; Zn97 -2.01 9.61 15.63; Zn99 -1.84 3.33 15.35; Zn102 -2.02 6.42 15.47; O103 0.46 7.76 17.32; O106 -2.43 5.61 17.17; H109 -0.44 8.11 17.44; H112 -1.76 4.95 17.38; In115 0.83 6.27 18.75; C116 -2.08 9.78 17.63; H117 -2.42 8.86 18.12; H118 -2.80 10.56 17.90; H119 -1.12 10.07 18.09; C120 2.37 4.86 18.18; H121 1.99 4.05 17.55; H122 3.18 5.38 17.66; H123 2.78 4.41 19.09; C124 -0.61 6.77 20.29; C125 0.09 7.73 21.26; C126 1.10 8.65 20.57; N127 2.16 7.89 19.87; C128 3.08 7.25 20.81; C129 2.91 8.75 18.95; H130 -1.43 7.26 19.75; H131 -1.03 5.90 20.80; H132 -0.64 8.37 21.76; H133 0.58 7.17 22.05; H134 0.58 9.23 19.81; H135 1.55 9.34 21.29; H136 3.84 6.70 20.25; H137 2.55 6.54 21.45; H138 3.58 7.99 21.45; H139 3.63 8.15 18.40; H140 3.44 9.54 19.50; H141 2.22 9.19 18.23", "saddle 3": "Zn92 0.80 8.09 15.53; Zn93 -4.90 4.86 15.56; Zn95 0.79 11.37 15.43; Zn97 -1.96 9.57 15.37; Zn99 -1.84 3.24 15.29; Zn102 -1.94 6.43 15.47; O103 0.23 8.68 17.24; O106 -1.46 6.10 17.33; H109 -1.02 9.27 17.22; H112 -1.30 5.15 17.38; In115 0.18 7.09 18.58; C116 -2.16 9.81 17.59; H117 -2.92 9.06 17.82; H118 -2.66 10.71 17.20; H119 -1.72 10.14 18.54; C120 1.80 5.64 18.25; H121 1.54 4.78 17.63; H122 2.64 6.16 17.78; H123 2.16 5.23 19.20; C124 -0.95 7.67 20.37; C125 -0.13 8.58 21.28; C126 0.93 9.40 20.55; N127 1.91 8.55 19.85; C128 2.75 7.80 20.78; C129 2.73 9.32 18.93; H130 -1.84 8.19 19.99; H131 -1.31 6.79 20.91; H132 -0.77 9.30 21.81; H133 0.35 7.99 22.07; H134 0.45 10.01 19.78; H135 1.45 10.08 21.25; H136 3.47 7.21 20.21; H137 2.15 7.12 21.37; H138 3.30 8.47 21.46; H139 3.38 8.64 18.38; H140 3.35 10.07 19.45; H141 2.07 9.81 18.21", "the path's end": "Zn92 0.76 8.19 15.37; Zn93 -4.95 4.78 15.56; Zn95 0.67 11.20 15.61; Zn97 -1.80 9.56 15.41; Zn99 -1.87 3.26 15.36; Zn102 -2.02 6.47 15.40; O103 -0.20 9.53 16.66; O106 -1.81 6.94 17.30; H109 -2.16 11.24 17.76; H112 -2.60 6.80 17.83; In115 -0.27 8.26 18.34; C116 -3.06 11.66 18.22; H117 -3.87 10.93 18.15; H118 -3.36 12.57 17.70; H119 -2.86 11.88 19.26; C120 1.41 6.85 18.23; H121 1.13 5.95 17.68; H122 2.29 7.29 17.75; H123 1.71 6.54 19.24; C124 -1.52 8.94 20.00; C125 -0.78 9.91 20.93; C126 0.23 10.79 20.21; N127 1.27 10.02 19.52; C128 2.15 9.33 20.45; C129 2.06 10.87 18.64; H130 -2.39 9.42 19.55; H131 -1.89 8.08 20.56; H132 -1.48 10.58 21.44; H133 -0.27 9.36 21.72; H134 -0.29 11.37 19.43; H135 0.69 11.51 20.91; H136 2.92 8.80 19.89; H137 1.59 8.59 21.03; H138 2.64 10.03 21.15; H139 2.71 10.26 18.01; H140 2.69 11.58 19.20; H141 1.40 11.45 17.99"}, "notes_on_the_results": {"doubts": ["The barrier counts from a well 0.80 eV below the whole adsorbed gas, in which a ligand has passed to the surface (Zn97–C116 formed). It isn't that of a direct exchange."]}, "run_times": ["search for the step's paths with the learned potential PET-MAD and D3(BJ) (141 atoms): 11,133 s on 16 vCPUs (AMD EPYC).", "first guesses at the step's saddles with the learned potential PET-MAD and D3(BJ) (141 atoms): 547 s on 16 vCPUs (Intel Xeon).", "searches for saddles and their ends with a learned potential, and not DFT, 3 runs (141 atoms): 45 to 308 s each on one shared H100.", "turning groups about their bonds, with no energies: 3 s on 4 vCPUs (AMD EPYC).", "relaxations with a learned potential, and not DFT, 2 runs (136 to 141 atoms): 36 to 46 s each on one shared H100.", "checks of the proposed structures with the learned potential PET-MAD and D3(BJ), 2 runs (141 atoms): 77 to 404 s each on 8 vCPUs (AMD EPYC).", "r²SCAN+rVV10 relaxation in our DFT code, with the learned potential PET-MAD choosing the steps, 12 runs (114 to 141 atoms): 40 to 134 s each on 16 vCPUs (AMD EPYC, Intel Xeon).", "r²SCAN+rVV10 single point in our DFT code, with a search for lower electronic states, 20 runs (114 to 141 atoms): 67 to 257 s each on 16 vCPUs (AMD EPYC, Intel Xeon).", "r²SCAN+rVV10 relaxation of a molecule in our DFT code, with the learned potential PET-MAD choosing the steps, 3 runs (5 to 27 atoms): 13 to 97 s each on 8 vCPUs (AMD EPYC, Intel Xeon).", "r²SCAN+rVV10 single point of a molecule in our DFT code, with a search for lower electronic states, 3 runs (5 to 27 atoms): 17 to 103 s each on 8 vCPUs (AMD EPYC, Intel Xeon).", "r²SCAN+rVV10 search for saddles and their ends in our DFT code, with the learned potential PET-MAD choosing the steps, 3 runs (141 atoms): 1,305 to 3,183 s each on 16 vCPUs (AMD EPYC).", "search for the lowest product with the learned potential PET-MAD and D3(BJ) (141 atoms): 849 s on 16 vCPUs (AMD EPYC).", "relaxations with the learned potential PET-MAD and D3(BJ) (136 atoms): 141 s on 16 vCPUs (AMD EPYC).", "rev-vdW-DF2 single point in our DFT code, with a search for lower electronic states, 2 runs (114 to 136 atoms): 60 to 97 s each on 16 vCPUs (AMD EPYC, Intel Xeon).", "RPBE single point in our DFT code, with a search for lower electronic states, 2 runs (114 to 136 atoms): 32 to 37 s each on 16 vCPUs (AMD EPYC).", "HSE06-D3(BJ) single point in our DFT code, with a search for lower electronic states (136 atoms): 17 s on one H100.", "ωB97M-V single point in our DFT code, with a search for lower electronic states (136 atoms): 29 s on one H100.", "rev-vdW-DF2 single point of a molecule in our DFT code, with a search for lower electronic states, 2 runs (5 to 27 atoms): 35 to 40 s each on 8 vCPUs (AMD EPYC, Intel Xeon).", "RPBE single point of a molecule in our DFT code, with a search for lower electronic states, 2 runs (5 to 27 atoms): 7 to 54 s each on 8 vCPUs (AMD EPYC, Intel Xeon).", "HSE06-D3(BJ) single point of a molecule in our DFT code, with a search for lower electronic states (27 atoms): 32 s on 16 vCPUs (AMD EPYC).", "ωB97M-V single point of a molecule in our DFT code, with a search for lower electronic states (27 atoms): 85 s on 16 vCPUs (AMD EPYC).", "HSE06-D3(BJ) single point of a molecule in our DFT code, with a search for lower electronic states (5 atoms): 32 s on 8 vCPUs (Intel Xeon).", "ωB97M-V single point of a molecule in our DFT code, with a search for lower electronic states (5 atoms): 36 s on 8 vCPUs (AMD EPYC).", "HSE06-D3(BJ) single point in our DFT code, with a search for lower electronic states (114 atoms): 17 s on one H200.", "ωB97M-V single point in our DFT code, with a search for lower electronic states (114 atoms): 24 s on one H200.", "rev-vdW-DF2 single points on 8 structures in our DFT code, with a search for lower electronic states (141 atoms): 515 s on 16 vCPUs (Intel Xeon).", "RPBE single points on 8 structures in our DFT code, with a search for lower electronic states (141 atoms): 550 s on 16 vCPUs (Intel Xeon).", "HSE06-D3(BJ) single points on 8 structures in our DFT code, with a search for lower electronic states (141 atoms): 127 s on one H100.", "ωB97M-V single points on 8 structures in our DFT code, with a search for lower electronic states (141 atoms): 9,433 s on 16 vCPUs (Intel Xeon).", "r²SCAN+rVV10 force constants by finite differences in our DFT code, 9 runs (114 to 141 atoms): 415 to 2,032 s each on 16 vCPUs (AMD EPYC, Intel Xeon).", "r²SCAN+rVV10 force constants by finite differences in our DFT code, 2 runs (5 to 27 atoms): 70 to 682 s each on 8 vCPUs (AMD EPYC, Intel Xeon)."]}